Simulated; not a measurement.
{"material": "amorphous SiO₂/largely crystalline HfO₂ with an oxide layer of 75% Ra and 25% Y", "family": "dipole layers between amorphous silica and largely crystalline hafnia", "design": {"dopant": "Ra", "codopant": "Y", "share": 25}, "added_cations_1e14_per_cm2": {"Ra": 5.44, "Y": 1.81}, "method": "Learned potentials made this structure. NEP89 quenched the two films, and PET-MAD relaxed them, and then, with every mass set to 25 u, melted the middle of the stack at 5000 K, held it at 3200 K for 4.5 ps, cooled it to 1400 K in 9 ps and then to 100 K, and relaxed it. r²SCAN at 500 eV (PAW, Γ point, dipole correction) then relaxed it for up to 12 steps, towards 0.12 eV/Å. Atoms tagged 0 stayed where the potentials put them, and those tagged 2 moved as one body. The undoped stacks' and crystalline oxides' values were calculated beforehand in the DFT code, with the same PAW files. A threshold shift is the vacuum step of a blank, which is the same stack with a layer of HfO₂, less this stack's.", "check_against_measurements": "This method missed its check: for six elements, differences between mean shifts were 0.32 V off, where 0.25 was allowed and predicting no change gives 0.44. That supports a large change's direction, and not its size. The other quantities are unchecked. No measured shift was compared for Ra. Measured with Y alone, in other stacks: −0.14 V for 0.1 nm of its oxide, and −0.22 V for 0.7 nm (Zheng et al., IEEE Transactions on Electron Devices, 2022).", "limits": "There is no silicon channel, gate metal or fixed charge, and the layer was put at the interface by hand. The potentials have no explicit long-range electrostatics. PET-MAD's energies favour large dipoles more than r²SCAN's do, so it probably exaggerates differences between layers. The slab's free faces can set its gap. The melt's height is fixed by an assumed volume for each oxide, which the added thickness mostly repeats.", "note": "This is one small glass. Its step scatters from glass to glass by 0.6 to 1.2 V, depending on the layer, so only the mean of many is a prediction. A state's shares are as the DFT code divides it among the atoms, and another division would give other shares.", "zero_of_the_shifts": "The blank only adds HfO₂ to HfO₂, which should shift nothing, yet its vacuum step lies 0.26 ± 0.05 V from that of the stack with no layer, for an unknown cause. So the zero of these shifts is unsure by about that much, and those from the blank were mostly more negative than the measured ones.", "threshold_shift_of_all_cells_V": {"mean": -0.952, "standard_error": 0.089, "cells": 128, "mean_from_the_stack_with_no_layer": -0.687}, "r2SCAN": {"vacuum_step_hafnia_less_silica_eV": 0.077, "slab_gap_eV": 3.624, "highest_filled_state_shares": {"O": 0.96, "Si": 0.0, "Hf": 0.04, "Ra": 0.0, "Y": 0.0}, "lowest_empty_state_shares": {"O": 0.64, "Si": 0.32, "Hf": 0.0, "Ra": 0.03, "Y": 0.0}, "threshold_shift_V": -1.053, "largest_force_left_eV_per_angstrom": 0.094, "dopants": {"Ra": {"effective_coordination_number": 5.65, "oxygen_bond_angstrom": 2.803, "share_of_its_oxygens_on_Si": 0.48, "share_of_its_oxygens_on_Hf": 0.61}, "Y": {"effective_coordination_number": 5.85, "oxygen_bond_angstrom": 2.263, "share_of_its_oxygens_on_Si": 0.5, "share_of_its_oxygens_on_Hf": 0.67}}, "Si_O_Si_bridges": 42, "oxygens_on_one_Si": 12, "O_O_bonds": 0}, "structure_from_the_learned_potentials": {"cell_angstrom": [10.5, 10.5, 30.0], "elements": "O O O O O O Si O Si Si Si O O O O O Si Si Si O O O O O O Si Si Si O O O Si O O O O Si O O O O Si O O O O Si Si O O Si Si O O Si O O O O O Si Si Si Si O O O Si O O O Si O O Hf O O Hf O Hf O O O Hf O Hf O O O O Hf O Hf Hf Hf Hf O O O O O O Hf O O O Hf O Hf O O O O Hf O O Hf Hf O O O Hf O O Hf O Hf O O O Hf Hf O O O Hf Hf O O O O Hf O O Ra Y O O O O O Ra Ra O Ra Ra O O O Y Ra", "tags": "10111001101101000101001001100010000101111001000010001111001111100101010121112212222122111221211121121122211112112222121221122112211122122111222111111111111111111", "positions_angstrom": [[7.029, 5.41, 9.726], [5.072, 6.774, 6.5], [4.719, 6.869, 9.997], [8.017, 2.75, 9.751], [3.228, 4.607, 15.972], [7.881, 7.636, 6.163], [1.552, 8.604, 6.506], [0.251, 8.765, 12.242], [3.31, 5.909, 9.737], [4.148, 9.952, 6.338], [7.183, 9.463, 11.005], [3.366, 4.942, 11.007], [2.979, 3.093, 6.408], [3.835, 0.702, 10.341], [3.766, 5.393, 8.23], [9.77, 1.144, 8.595], [4.413, 2.364, 6.639], [9.4, 8.967, 13.207], [8.202, 1.289, 8.999], [6.804, 1.894, 12.893], [1.189, 4.68, 7.989], [5.832, 3.13, 6.331], [4.431, 0.497, 12.998], [2.469, 7.542, 7.37], [9.342, 5.638, 5.442], [3.575, 4.158, 12.45], [4.132, 10.238, 11.586], [9.357, 4.074, 5.889], [6.7, 7.83, 8.355], [0.802, 9.751, 7.369], [1.611, 6.315, 9.749], [0.252, 5.694, 8.85], [4.373, 0.968, 5.791], [9.897, 6.681, 7.85], [2.63, 5.498, 5.907], [8.076, 4.222, 11.834], [3.447, 0.871, 8.792], [8.138, 9.633, 12.298], [0.769, 9.939, 10.015], [9.855, 3.047, 18.726], [7.235, 7.828, 10.706], [7.42, 2.819, 6.611], [1.883, 1.278, 8.609], [4.59, 2.937, 12.093], [0.444, 3.66, 5.801], [4.423, 2.023, 8.228], [1.805, 4.212, 6.533], [0.62, 0.262, 8.609], [9.743, 9.92, 14.446], [3.784, 10.035, 7.931], [9.432, 7.019, 6.31], [6.34, 7.835, 6.777], [5.587, 9.537, 11.327], [9.683, 4.982, 9.873], [6.346, 6.912, 9.653], [1.181, 5.521, 17.177], [8.34, 2.939, 5.203], [7.462, 1.465, 7.544], [2.146, 3.636, 12.934], [2.827, 9.265, 11.694], [7.804, 3.205, 13.147], [8.179, 4.308, 10.199], [1.685, 5.166, 15.613], [3.541, 6.37, 6.956], [8.438, 3.956, 7.287], [7.619, 0.03, 9.85], [2.795, 9.296, 5.633], [5.188, 1.934, 13.204], [5.598, 9.187, 6.213], [1.195, 0.752, 12.397], [0.24, 7.899, 5.766], [1.26, 9.897, 11.587], [7.695, 3.081, 22.779], [6.961, 7.846, 19.139], [1.704, 6.448, 20.751], [9.196, 6.699, 17.131], [7.694, 10.082, 22.78], [3.856, 1.327, 23.276], [1.645, 6.564, 14.827], [1.19, 6.576, 24.371], [7.738, 1.329, 24.736], [10.222, 6.578, 22.977], [10.222, 3.078, 22.979], [8.742, 3.011, 20.398], [2.485, 4.827, 24.747], [1.191, 3.076, 24.372], [8.872, 8.475, 21.137], [7.23, 8.986, 16.412], [5.777, 3.548, 17.116], [7.738, 4.829, 24.734], [6.445, 3.076, 24.366], [3.899, 8.327, 21.196], [9.108, 4.828, 23.264], [2.695, 3.011, 20.576], [5.3, 4.421, 15.365], [10.221, 9.986, 20.575], [0.044, 1.327, 24.792], [2.292, 2.639, 18.464], [8.975, 7.46, 13.57], [5.298, 1.326, 24.797], [9.06, 1.189, 21.147], [5.086, 6.004, 18.137], [1.191, 10.076, 24.372], [0.044, 4.828, 24.793], [2.444, 6.58, 22.79], [4.535, 9.426, 19.056], [10.073, 5.236, 18.418], [8.973, 4.827, 21.196], [6.087, 4.35, 18.996], [10.221, 10.076, 22.981], [6.105, 5.898, 20.529], [4.363, 3.49, 19.519], [4.969, 10.077, 22.984], [6.445, 6.576, 24.365], [2.485, 1.33, 24.748], [5.298, 8.326, 24.797], [4.898, 7.421, 19.618], [9.108, 1.327, 23.264], [1.202, 1.0, 20.426], [2.443, 3.081, 22.789], [7.696, 6.581, 22.779], [8.048, 6.612, 20.565], [6.227, 6.187, 15.754], [2.486, 8.329, 24.746], [3.857, 8.326, 23.274], [2.138, 10.323, 18.304], [7.286, 7.24, 17.154], [5.298, 4.827, 24.797], [7.737, 8.328, 24.734], [9.775, 10.419, 18.703], [2.843, 9.966, 20.277], [0.738, 1.372, 18.215], [0.044, 8.326, 24.794], [4.969, 3.077, 22.984], [7.011, 2.614, 19.658], [6.445, 10.076, 24.366], [9.109, 8.327, 23.264], [10.213, 6.635, 19.78], [3.771, 1.22, 21.027], [3.2, 4.907, 21.233], [4.969, 6.576, 22.982], [3.856, 4.826, 23.276], [2.443, 10.083, 22.79], [1.272, 4.653, 19.776], [0.706, 8.448, 16.566], [3.078, 4.896, 18.189], [9.193, 2.584, 13.639], [0.649, 4.088, 15.069], [7.027, 4.145, 14.205], [0.542, 1.279, 16.24], [4.391, 5.09, 13.513], [8.254, 0.871, 15.9], [0.406, 5.847, 12.661], [4.922, 2.373, 14.736], [4.194, 1.071, 17.148], [6.45, 6.937, 13.308], [8.016, 5.16, 18.868], [2.88, 6.874, 19.225], [1.255, 8.671, 20.635], [0.776, 2.138, 14.046], [6.512, 0.086, 20.493]]}, "structure_after_r2SCAN": {"cell_angstrom": [10.5, 10.5, 30.0], "elements": "O O O O O O Si O Si Si Si O O O O O Si Si Si O O O O O O Si Si Si O O O Si O O O O Si O O O O Si O O O O Si Si O O Si Si O O Si O O O O O Si Si Si Si O O O Si O O O Si O O Hf O O Hf O Hf O O O Hf O Hf O O O O Hf O Hf Hf Hf Hf O O O O O O Hf O O O Hf O Hf O O O O Hf O O Hf Hf O O O Hf O O Hf O Hf O O O Hf Hf O O O Hf Hf O O O O Hf O O Ra Y O O O O O Ra Ra O Ra Ra O O O Y Ra", "tags": "10111001101101000101001001100010000101111001000010001111001111100101010121112212222122111221211121121122211112112222121221122112211122122111222111111111111111111", "positions_angstrom": [[7.014, 5.426, 9.687], [5.072, 6.774, 6.5], [4.684, 6.916, 9.961], [8.012, 2.761, 9.718], [3.068, 4.839, 15.85], [7.881, 7.636, 6.163], [1.552, 8.604, 6.506], [0.144, 8.816, 12.216], [3.292, 5.944, 9.72], [4.148, 9.952, 6.338], [7.114, 9.499, 10.983], [3.33, 4.948, 10.936], [2.979, 3.093, 6.408], [3.793, 0.758, 10.34], [3.766, 5.393, 8.23], [9.77, 1.144, 8.595], [4.413, 2.364, 6.639], [9.272, 8.977, 13.157], [8.202, 1.289, 8.999], [6.728, 1.913, 12.886], [1.189, 4.68, 7.989], [5.832, 3.13, 6.331], [4.381, 0.545, 12.992], [2.469, 7.542, 7.37], [9.342, 5.638, 5.442], [3.541, 4.239, 12.406], [4.064, 10.296, 11.588], [9.357, 4.074, 5.889], [6.7, 7.83, 8.355], [0.802, 9.751, 7.369], [1.591, 6.359, 9.703], [0.252, 5.694, 8.85], [4.373, 0.968, 5.791], [9.897, 6.681, 7.85], [2.63, 5.498, 5.907], [8.035, 4.214, 11.812], [3.447, 0.871, 8.792], [8.058, 9.753, 12.257], [0.752, 9.955, 10.013], [9.632, 3.377, 18.608], [7.156, 7.859, 10.741], [7.42, 2.819, 6.611], [1.883, 1.278, 8.609], [4.546, 2.994, 12.07], [0.444, 3.66, 5.801], [4.423, 2.023, 8.228], [1.805, 4.212, 6.533], [0.62, 0.262, 8.609], [9.605, 9.859, 14.441], [3.784, 10.035, 7.931], [9.432, 7.019, 6.31], [6.34, 7.835, 6.777], [5.513, 9.594, 11.29], [9.661, 4.98, 9.848], [6.322, 6.929, 9.678], [0.967, 5.764, 17.01], [8.34, 2.939, 5.203], [7.462, 1.465, 7.544], [2.12, 3.715, 12.884], [2.757, 9.336, 11.715], [7.732, 3.231, 13.139], [8.146, 4.322, 10.198], [1.547, 5.425, 15.463], [3.541, 6.37, 6.956], [8.438, 3.956, 7.287], [7.572, 0.024, 9.792], [2.795, 9.296, 5.633], [5.118, 2.0, 13.197], [5.598, 9.187, 6.213], [1.112, 0.815, 12.397], [0.24, 7.899, 5.766], [1.176, 9.945, 11.616], [7.314, 3.385, 22.678], [6.708, 8.189, 19.026], [1.468, 6.819, 20.596], [9.009, 7.026, 17.017], [7.313, 10.386, 22.678], [3.475, 1.631, 23.175], [1.576, 6.822, 14.683], [0.81, 6.88, 24.27], [7.358, 1.633, 24.635], [9.842, 6.882, 22.876], [9.841, 3.382, 22.878], [8.553, 3.303, 20.288], [2.105, 5.131, 24.646], [0.81, 3.38, 24.27], [8.549, 8.794, 21.032], [6.816, 8.987, 16.042], [5.476, 3.808, 17.097], [7.357, 5.133, 24.633], [6.064, 3.38, 24.264], [3.483, 8.53, 21.082], [8.727, 5.131, 23.162], [2.42, 3.368, 20.461], [5.213, 4.545, 15.236], [9.891, 10.297, 20.432], [-0.336, 1.631, 24.691], [2.052, 2.954, 18.395], [8.722, 7.503, 13.409], [4.918, 1.63, 24.696], [8.729, 1.476, 21.047], [4.882, 6.351, 18.012], [0.81, 10.38, 24.271], [-0.337, 5.132, 24.692], [2.064, 6.884, 22.689], [4.278, 9.737, 19.036], [9.848, 5.565, 18.277], [8.632, 5.126, 21.079], [5.85, 4.666, 18.919], [9.84, 10.38, 22.879], [5.833, 6.238, 20.418], [4.114, 3.849, 19.462], [4.588, 10.381, 22.883], [6.064, 6.88, 24.264], [2.105, 1.634, 24.647], [4.917, 8.63, 24.696], [4.623, 7.738, 19.507], [8.728, 1.631, 23.163], [0.86, 1.287, 20.314], [2.062, 3.385, 22.687], [7.315, 6.885, 22.677], [7.785, 6.951, 20.432], [6.146, 6.234, 15.702], [2.105, 8.633, 24.644], [3.477, 8.63, 23.173], [1.904, 10.636, 18.24], [7.054, 7.396, 17.087], [4.917, 5.13, 24.695], [7.356, 8.632, 24.632], [9.49, 10.742, 18.543], [2.539, 10.274, 20.183], [0.52, 1.656, 18.097], [-0.337, 8.63, 24.692], [4.588, 3.381, 22.883], [6.814, 2.976, 19.567], [6.064, 10.38, 24.265], [8.728, 8.631, 23.162], [9.957, 6.94, 19.68], [3.434, 1.54, 20.934], [2.918, 5.247, 21.144], [4.589, 6.88, 22.881], [3.475, 5.13, 23.174], [2.062, 10.387, 22.688], [1.042, 4.996, 19.643], [0.573, 8.67, 16.447], [2.869, 5.18, 18.033], [9.115, 2.598, 13.616], [0.517, 4.36, 14.868], [6.958, 4.115, 14.225], [0.462, 1.512, 16.124], [4.365, 5.222, 13.409], [8.094, 0.887, 15.775], [0.179, 5.91, 12.602], [4.806, 2.448, 14.714], [4.018, 1.464, 17.212], [6.074, 7.64, 13.596], [7.752, 5.558, 18.688], [2.624, 7.18, 19.026], [0.933, 8.991, 20.49], [0.72, 2.327, 14.007], [6.186, 0.458, 20.439]]}, "run_times": ["melt and quench of 2 cells with the learned potential PET-MAD, 64 runs (161 atoms): 4,298 to 8,013 s each on 4 vCPUs (AMD EPYC).", "r²SCAN relaxation, 128 runs (161 atoms): 317 to 2,439 s each on 16 vCPUs (AMD EPYC, Intel Xeon).", "HSE06 single point, 4 runs (161 atoms): 705 to 939 s each on 16 vCPUs (AMD EPYC, Intel Xeon)."]}